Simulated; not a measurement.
{"molecule": "Ru(PF3)2", "what": "How bis(trifluorophosphine)ruthenium ionises, takes up an electron and breaks into ions, in the gas", "formula": "F6P2Ru", "ligands": {"PF3": "trifluorophosphine"}, "about": "Each species is calculated as one molecule in vacuum, in its lowest form found. Molecules are chosen to fill series, and some have never been made.", "series": ["The ions of M(PF3)2, in the gas", "The ions of RuL2 (L neutral), in the gas", "The ions of RuHₙ(PF3)2, in the gas", "The ions of Ru(CO)₂₋ₙ(PF3)ₙ, in the gas", "The ions of Ru(PF3)ₙ, in the gas", "Ions by the loss of PF3 from M(PF3)2, in the gas", "Ions by the loss of L from RuL2 (L neutral), in the gas", "Ions by the loss of PF3 from RuHₙ(PF3)2, in the gas", "Ions by the loss of PF3 from Ru(PF3)ₙ, in the gas"], "method": {"program": "PySCF 2.15.1, with density fitting. Our own code converges most of its orbitals, by direct minimisation, moves the atoms, and does some of its sums in a faster order.", "structures": "Relaxed in ωB97X-D3(BJ) and def2-TZVP (def2-SVP on C and H past 12 atoms), with core potentials beyond Kr, and with diffuse s and p functions for an anion. Differences of its forces gave the harmonic vibrations. Hirshfeld's charges and spins rest on spherical, spin-restricted Hartree–Fock atoms in their ground configurations, with fractional fillings.", "search": "A neutral's shapes, conformers and spins were searched with the learned potential OrbMol-v2, and then with DFT. Each ion was relaxed in its likely spins, first in def2-SVP, from the neutral's structure, from forms that the potential proposed and, with up to 8 atoms, from stretched and bent ones. It's the lowest form that any start reached, even if its bonds changed. Other isomers weren't searched for, and may lie lower.", "energies": "Differences of single points on those structures, with all electrons and scalar relativity (X2C), in x2c-TZVPPall with diffuse s, p and d functions (on H, x2c-TZVPall with a diffuse s). Each electronic state is the lowest found in ωB97X-D3(BJ), and the other methods start from it. Open shells are unrestricted, and so is a singlet where that was found to lower it. The main method is ωB97M-V, whose VV10 term is added after convergence, and B2GP-PLYP is a double hybrid. Each species has the spin that is lowest in ωB97M-V, unless all three other functionals put another lower. PBE0, and r²SCAN more so, tend to spread a hole or an extra electron too widely, which makes such ions too stable. An anion counts only if it holds its electron, in ωB97M-V and at its own structure, since the energy of one that doesn't depends on the basis.", "shared_terms": "Every method's value includes the same spin–orbit shift, from two-component X2C with Boettger's screening, in a split-valence basis, with 30% exact and 70% non-collinear Slater exchange, whose spin part is scaled where a transition metal's spin would otherwise change. In tests that scaling itself lowered a state by up to 0.14 eV (2% of an ionisation energy), and which states had it isn't recorded. The shift can also miss much of a degenerate level's lowering, which matters most in small radicals of heavy metals. Adiabatic values and thresholds are for 0 K, with the same unscaled zero-point energies. Vertical ones have none. An affinity is positive where the anion lies below the neutral.", "neutrals_whose_search_was_refined_in_PBE0-D3(BJ)_in_dft": ["Ru(PF3)2", "PF3"]}, "checks_against_measurements": ["On 24 measured vertical ionisation energies of transition metals' compounds (d⁰ and d¹⁰ halides and oxides, metallocenes and two carbonyls), ωB97M-V is off by a mean of 0.22 eV (2.3%), which passes the limit of 5% that was set beforehand, as do its trends. It had no case like this one, so this counts as unchecked.", "On 23 measured adiabatic ionisation energies of transition metals' compounds (small oxides, carbonyls, Cp compounds and three monofluorides), ωB97M-V is off by a mean of 0.22 eV (2.9%), which passes the limit of 5% that was set beforehand, as do its trends. It had no case like this one, so this counts as unchecked.", "On 36 measured adiabatic electron affinities of transition metals' compounds (mostly oxides and carbonyls, with only two halides), ωB97M-V is off by a mean of 0.20 eV (9.8%), which passes the limit of 12% that was set beforehand, as do its trends. It had no case like this one, so this counts as unchecked.", "On 14 measured vertical detachment energies (two thirds of them of metal halides' closed-shell anions), ωB97M-V is off by a mean of 0.13 eV (2.7%), but that is too few to judge. It gave no value for 1 more. Its mean signed error is -2.0%, and its largest is 0.22 eV. Its differences between related molecules are 17% off, and 5 of the 5 that are clearly not zero have the right sign. The other methods' mean errors are PBE0-D3(BJ) 11.1% on 14, r²SCAN-D4 15.0% on 14, B2GP-PLYP-D3(BJ) 5.4% on 14, CCSD(T) 1.2% on 14.", "On 16 measured thresholds of dissociative ionisation (of halomethanes, three hydrides and three carbonyls), ωB97M-V is off by a mean of 0.25 eV (2.1%), which passes the limit of 3% that was set beforehand, as do its trends. It had no case like this one, so this counts as unchecked.", "Vertical affinities and the other thresholds have no check of their own."], "check_of_the_search": "120 of these molecules, of up to 25 atoms, were drawn at random and calculated again from other starts, with twice the search. Of 63 main-group ones, 59 kept their ionisation energies and adiabatic affinity within 0.05 eV (about 0.5% of an ionisation energy), and in 1 a value changed by over 0.2 eV or only one search found the ion. Of 57 with a transition metal, 54 kept their ionisation energies and adiabatic affinity within 0.05 eV (about 0.5% of an ionisation energy), and in none a value changed by over 0.2 eV or only one search found the ion.", "check_in_a_second_code": "Psi4 1.11 repeated ωB97M-V's single points for 56 small molecules drawn at random, from its own first guess and with no search for the electronic state. Of 99 adiabatic ionisation energies and affinities, 88 agree within 0.02 eV (about 0.2% of an ionisation energy, or 1% of an affinity), and 9 differ by over 0.1 eV. In 8 of those Psi4's total energies are the higher, as they would be if it stopped in a higher state. The median difference is 0.3 meV. ", "doubts": ["Some of these results are doubtful; see the notes after them."], "ionisation": {"vertical_ionisation_energy": {"eV": {"ωB97M-V": 7.7, "PBE0-D3(BJ)": 7.79, "r²SCAN-D4": 7.74, "B2GP-PLYP-D3(BJ)": 7.89}, "agreement": "They agree on its sign, and span 0.19 eV (2% of ωB97M-V's).", "of_which_eV": {"spin–orbit": 0.0}}, "adiabatic_ionisation_energy": {"eV": {"ωB97M-V": 7.13, "PBE0-D3(BJ)": 7.17, "r²SCAN-D4": 7.17, "B2GP-PLYP-D3(BJ)": 7.22}, "agreement": "They agree on its sign, and span 0.09 eV (1% of ωB97M-V's).", "of_which_eV": {"zero-point": 0.05, "spin–orbit": 0.0}}, "the_ion's_relaxation_from_the_neutral's_structure_in_ωB97M-V_eV": -0.63, "the_orbital_that_is_emptied_in_ωB97M-V": {"percent_on": {"Ru 4d": 51, "P 3s": 18, "P 3p": 16, "F 2p": 7, "beyond the free atoms' filled and partly filled shells": 7}, "rms_radius_Å": 1.8, "without_that_electron_it_is_a": "doublet"}}, "attachment": {"vertical_electron_affinity": {"eV": {"ωB97M-V": 1.37, "PBE0-D3(BJ)": 1.41, "r²SCAN-D4": 1.48, "B2GP-PLYP-D3(BJ)": 1.21}, "agreement": "They agree on its sign, and span 0.27 eV (20% of ωB97M-V's).", "of_which_eV": {"spin–orbit": 0.0}}, "adiabatic_electron_affinity": {"eV": {"ωB97M-V": 1.9, "PBE0-D3(BJ)": 1.91, "r²SCAN-D4": 1.96, "B2GP-PLYP-D3(BJ)": 2.2}, "agreement": "They agree on its sign, and span 0.30 eV (16% of ωB97M-V's).", "of_which_eV": {"zero-point": 0.04, "spin–orbit": 0.0}}, "anion's_vertical_detachment_energy": {"eV": {"ωB97M-V": 2.67, "PBE0-D3(BJ)": 2.65, "r²SCAN-D4": 2.61, "B2GP-PLYP-D3(BJ)": 2.99}, "agreement": "They agree on its sign, and span 0.38 eV (14% of ωB97M-V's).", "of_which_eV": {"spin–orbit": 0.0}}, "the_ion's_relaxation_from_the_neutral's_structure_in_ωB97M-V_eV": -0.48, "the_extra_electron's_orbital_in_the_relaxed_anion_in_ωB97M-V": {"percent_on": {"Ru 4d": 55, "P 3p": 18, "P 3s": 12, "F 2p": 7, "beyond the free atoms' filled and partly filled shells": 8}, "rms_radius_Å": 1.9, "without_that_electron_it_is_a": "triplet"}}, "breaking": {"a_threshold_is": "The least energy that an electron has to bring, for two parts at rest in their lowest forms. An ion can appear later than that, since no barrier or rate of breaking is calculated, and attachment happens only at the molecule's resonances, which aren't calculated either. A negative threshold means that the step gives out energy. To break a bond into neutrals or an ion pair, an electron usually has to excite the molecule first, which can take several eV more than the energy given. Only the breaks that are listed were calculated, and another, such as one within a ligand or the loss of H2 or HX, may need less.", "breaks": [{"parts": [{"species": "Ru(PF3)", "name": "(trifluorophosphine)ruthenium", "spins": {"Ru(PF3)": "triplet"}, "notes": ["Its ions weren't calculated here."]}, {"species": "PF3", "name": "phosphorus trifluoride", "spins": {"PF3": "singlet", "PF3⁺": "doublet", "PF3⁻": "doublet"}, "in_ωB97M-V_eV": {"adiabatic ionisation energy": 11.4, "adiabatic electron affinity": -0.36}}], "thresholds": [{"bond dissociation energy at 0 K": "Ru(PF3)2 → Ru(PF3) + PF3", "eV": {"ωB97M-V": 1.52, "PBE0-D3(BJ)": 1.73, "r²SCAN-D4": 1.87, "B2GP-PLYP-D3(BJ)": 1.75}, "agreement": "They agree on its sign, and span 0.35 eV (23% of ωB97M-V's).", "of_which_eV": {"zero-point": -0.06, "spin–orbit": -0.03}}, {"dissociative ionisation": "e⁻ + Ru(PF3)2 → Ru(PF3) + PF3⁺ + 2 e⁻", "eV": {"ωB97M-V": 12.92, "PBE0-D3(BJ)": 12.91, "r²SCAN-D4": 12.9, "B2GP-PLYP-D3(BJ)": 13.01}, "agreement": "They agree on its sign, and span 0.11 eV (1% of ωB97M-V's).", "of_which_eV": {"zero-point": -0.03, "spin–orbit": -0.03}, "dissociation_energy_of_Ru(PF3)2⁺_into_these_in_ωB97M-V_eV": 5.8}, {"dissociative attachment": "e⁻ + Ru(PF3)2 → Ru(PF3) + PF3⁻", "eV": {"ωB97M-V": 1.88, "PBE0-D3(BJ)": 1.93, "r²SCAN-D4": 2.04, "B2GP-PLYP-D3(BJ)": 2.09}, "agreement": "They agree on its sign, and span 0.21 eV (11% of ωB97M-V's).", "of_which_eV": {"zero-point": -0.14, "spin–orbit": -0.03}, "dissociation_energy_of_Ru(PF3)2⁻_into_these_in_ωB97M-V_eV": 3.79}]}], "notes": ["Some or all of the channels that give an ion of Ru(PF3) are missing here, and they may need much less than those given."]}, "structures": [{"species": "Ru(PF3)2", "spin": "triplet", "⟨S²⟩_in_ωB97M-V": 2.01, "spins_relaxed": ["singlet", "triplet"], "electronic_energies_of_other_low_spins_over_this_one_eV": {"singlet": {"ωB97M-V": 0.01, "PBE0-D3(BJ)": 0.02, "r²SCAN-D4": -0.03, "B2GP-PLYP-D3(BJ)": -0.31}}, "in_ωB97X-D3(BJ)": {"parts": [{"part": "Ru", "count": 1, "Hirshfeld_charge_e": 0.17, "Hirshfeld_spin": 1.71}, {"part": "PF3", "count": 2, "distances_Å": {"Ru–P": 2.156}, "Hirshfeld_charge_e": -0.08, "Hirshfeld_spin": 0.14}], "angles_degrees": {"P–Ru–P": [96]}, "zero_point_energy_eV": 0.572, "atoms_Å": "Ru 0.000 0.000 0.000; F -2.179 -2.496 -0.393; P -1.120 -1.521 -1.039; F -0.296 -2.624 -1.794; F -2.000 -1.061 -2.256; F 0.833 0.512 -3.038; P 1.412 0.378 -1.585; F 2.400 1.606 -1.671; F 2.469 -0.742 -1.894"}}, {"species": "Ru(PF3)2⁺", "spin": "doublet", "⟨S²⟩_in_ωB97M-V": 0.75, "spins_relaxed": ["doublet", "quartet"], "starts_relaxed": {"by the learned potential": 22, "by DFT": 3}, "in_ωB97X-D3(BJ)": {"parts": [{"part": "Ru", "count": 1, "Hirshfeld_charge_e": 0.48, "Hirshfeld_spin": 0.98}, {"part": "PF3", "count": 2, "distances_Å": {"Ru–P": 2.147}, "Hirshfeld_charge_e": 0.26, "Hirshfeld_spin": 0.01}], "angles_degrees": {"P–Ru–P": [89]}, "zero_point_energy_eV": 0.62, "atoms_Å": "Ru 0.000 0.000 0.000; F -2.122 -2.235 -0.329; P -0.976 -1.562 -1.104; F -0.138 -2.773 -1.537; F -1.666 -1.191 -2.425; F 0.676 0.772 -3.002; P 1.303 0.309 -1.679; F 2.365 1.394 -1.436; F 2.163 -0.870 -2.155"}}, {"species": "Ru(PF3)2⁻", "spin": "doublet", "⟨S²⟩_in_ωB97M-V": 0.76, "spins_relaxed": ["doublet", "quartet"], "starts_relaxed": {"by the learned potential": 18, "by DFT": 4}, "in_ωB97X-D3(BJ)": {"parts": [{"part": "Ru", "count": 1, "Hirshfeld_charge_e": -0.1, "Hirshfeld_spin": 1.0}, {"part": "PF3", "count": 2, "distances_Å": {"Ru–P": 2.099}, "Hirshfeld_charge_e": -0.45, "Hirshfeld_spin": 0.0}], "angles_degrees": {"P–Ru–P": [113]}, "zero_point_energy_eV": 0.531, "atoms_Å": "Ru 0.000 0.000 0.000; F -2.560 -2.318 -0.167; P -1.260 -1.505 -0.745; F -0.565 -2.867 -1.250; F -2.004 -1.211 -2.140; F 0.894 1.078 -2.850; P 1.431 0.626 -1.403; F 2.599 1.774 -1.423; F 2.438 -0.489 -1.979"}}], "notes_on_the_results": {"doubts": ["The methods disagree on the spin of Ru(PF3)2: the singlet is lower in r²SCAN-D4 and B2GP-PLYP-D3(BJ), by up to 0.31 eV. The relaxed Ru(PF3)2 is taken as the triplet in every method.", "In the reference determinant of B2GP-PLYP-D3(BJ), Ru(PF3)2⁻ at the neutral's structure is a mixture of spins (⟨S²⟩ is 1.59, against 0.75 for a pure doublet), which makes B2GP-PLYP-D3(BJ) less sure.", "In B2GP-PLYP-D3(BJ), Ru(PF3)2⁻ at the neutral's structure slid away from the electronic state that it started in."]}, "run_times": ["ωB97X-D3(BJ) relaxations of a neutral species, with its vibrations, and its single points in four functionals and with spin–orbit coupling, and its ions at that structure, its Hartree–Fock orbitals and its dipole in small fields, in PySCF (9 atoms): 1,914 s on 8 vCPUs (AMD EPYC).", "search over the ions' shapes, conformers and spins, with the learned potential OrbMol-v2, 2 runs (4 to 9 atoms): 19 to 21 s each on 4 vCPUs (AMD EPYC, Intel Xeon).", "ωB97X-D3(BJ) relaxations of a cation, with its vibrations, and its single points in four functionals and with spin–orbit coupling, in PySCF (9 atoms): 1,557 s on 8 vCPUs (AMD EPYC).", "ωB97X-D3(BJ) relaxations of an anion, with its vibrations, and its single points in four functionals and with spin–orbit coupling, in PySCF (9 atoms): 2,433 s on 8 vCPUs (AMD EPYC).", "search over shapes, conformers and spins, with the learned potential OrbMol-v2 (5 atoms): 37 s on 4 vCPUs (AMD EPYC).", "ωB97X-D3(BJ) relaxations of a neutral species, with its vibrations, and its single points in four functionals and with spin–orbit coupling, in PySCF (5 atoms): 804 s on 4 vCPUs (Intel Xeon).", "ωB97X-D3(BJ) relaxations of a neutral species, with its vibrations, and its single points in four functionals and with spin–orbit coupling, and its ions at that structure, its Hartree–Fock orbitals and its dipole in small fields, in PySCF (4 atoms): 63 s on 4 vCPUs (AMD EPYC).", "ωB97X-D3(BJ) relaxations of a cation, with its vibrations, and its single points in four functionals and with spin–orbit coupling, in PySCF (4 atoms): 135 s on 4 vCPUs (AMD EPYC).", "ωB97X-D3(BJ) relaxations of an anion, with its vibrations, and its single points in four functionals and with spin–orbit coupling, in PySCF (4 atoms): 226 s on 4 vCPUs (AMD EPYC)."]}